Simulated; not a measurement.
{"material": "amorphous Si₈₄Ba₆Al₅B₅ oxynitride with 22% N", "nominal_atomic_percent": {"Al": 1.85, "B": 1.85, "Ba": 2.22, "N": 13.86, "O": 49.14, "Si": 31.08}, "how_its_cells_were_made": "The learned potential PET-MAD-S 1.6 cooled 6 melts of about 99 atoms (starting temperature 4300 to 4500 K) at 120 K/ps, with its pressure corrected to DFT's, to 45% of their starting temperature, and then to 300 K in a few ps. VASP, in r²SCAN+rVV10 without spin, then relaxed each glass's atoms and volume at 0 K. Springs kept the hot anions from pairing. So fast a quench leaves more disorder than a real glass has, and the composition may really crystallise or unmix.", "cell": "Number 3 of 6. One cell's values scatter about the glass's.", "atoms_in_the_cell": {"Al": 2, "B": 2, "Ba": 2, "N": 14, "O": 49, "Si": 31}, "structure": {"method": "A learned potential's quench, last relaxed in r²SCAN+rVV10 by our DFT code.", "cubic_cell_side_angstrom": 10.902, "positions_angstrom": {"Al": [[1.09, 0.52, 8.36], [10.32, 5.3, 6.68]], "B": [[10.0, 5.57, 2.4], [7.19, 4.34, 7.84]], "Ba": [[7.72, 7.63, 6.07], [4.19, 6.16, 7.75]], "N": [[0.86, 8.64, 4.51], [5.81, 8.12, 3.57], [10.56, 5.55, 10.03], [3.53, 9.83, 3.52], [2.49, 10.57, 9.15], [10.8, 4.4, 2.05], [5.23, 10.45, 10.26], [1.84, 7.84, 10.08], [6.09, 10.72, 7.73], [3.97, 8.32, 1.21], [10.53, 10.41, 8.59], [1.78, 6.14, 0.99], [1.35, 8.74, 2.09], [6.6, 8.19, 8.74]], "O": [[10.6, 2.21, 4.4], [0.33, 0.53, 6.41], [6.77, 3.79, 0.52], [7.9, 6.34, 10.26], [4.63, 9.12, 5.98], [4.04, 8.65, 8.57], [6.87, 8.58, 0.5], [3.05, 10.89, 0.92], [5.72, 6.14, 1.57], [8.08, 4.22, 9.05], [6.44, 5.38, 7.65], [2.21, 3.45, 1.09], [10.78, 6.82, 6.02], [2.45, 6.67, 5.51], [6.82, 4.29, 4.66], [8.63, 0.96, 7.39], [3.62, 1.96, 10.22], [10.11, 10.52, 0.45], [10.49, 6.63, 3.08], [8.66, 2.77, 2.58], [2.46, 4.27, 9.41], [3.57, 6.71, 3.05], [9.52, 8.89, 2.47], [5.44, 10.5, 1.94], [4.36, 5.13, 4.92], [9.15, 6.04, 7.79], [7.73, 10.83, 1.26], [9.43, 0.36, 3.1], [9.13, 3.05, 0.1], [8.72, 5.31, 1.95], [8.06, 10.64, 9.59], [2.09, 4.77, 3.48], [1.16, 2.21, 8.46], [2.09, 2.17, 5.3], [0.89, 4.58, 7.27], [5.15, 3.84, 2.64], [7.29, 3.24, 7.03], [4.72, 2.63, 4.98], [4.4, 4.42, 0.11], [3.91, 0.78, 6.53], [9.22, 9.55, 6.18], [3.28, 3.34, 7.19], [1.74, 8.4, 7.33], [9.24, 4.39, 5.65], [7.01, 1.97, 9.41], [5.84, 10.75, 4.81], [8.1, 2.0, 4.92], [9.15, 8.45, 10.01], [1.24, 0.22, 3.79]], "Si": [[9.07, 5.69, 9.34], [10.88, 8.18, 3.03], [1.18, 7.7, 5.9], [7.92, 3.48, 5.56], [4.94, 7.35, 2.37], [7.69, 3.14, 10.27], [9.31, 3.79, 1.55], [0.83, 1.23, 4.96], [6.38, 10.13, 0.67], [9.55, 10.02, 9.89], [1.85, 3.57, 8.03], [7.41, 0.69, 8.43], [9.17, 1.8, 3.74], [0.96, 6.38, 10.4], [3.16, 3.45, 10.67], [5.19, 10.68, 6.31], [5.02, 9.36, 4.33], [3.62, 0.31, 10.31], [3.53, 2.24, 5.99], [2.42, 8.9, 8.78], [7.57, 7.92, 10.07], [1.55, 4.68, 1.93], [9.18, 10.35, 1.8], [9.78, 10.7, 7.06], [5.3, 3.96, 4.25], [3.95, 9.92, 1.86], [5.55, 4.58, 1.24], [2.33, 7.82, 0.99], [1.87, 9.64, 3.55], [5.51, 9.42, 8.85], [3.05, 5.83, 4.25]]}}, "density": {"method": "The volume that VASP's r²SCAN+rVV10 gave after the learned potential's quench.", "known_error": "It was 4% from the measured density (root mean square) in 45 oxide glasses and dense films.", "g_per_cm3": 2.82}, "thermal_conductivity": {"method": "Calculated by the harmonic theory of Allen and Feldman, in r²SCAN+rVV10 without spin, by our plane-wave PAW DFT code. That relaxed the cell's atoms again at its volume, to 0.003 eV/Å, and found its force constants by perturbation theory, at 500 eV and Γ. They were interpolated to 4×4×4 wavevectors, with the long-ranged forces of the Born charges. A mode's diffusivity sums its couplings to the others by the heat flux, and we gave that sum's delta function a Gaussian's standard deviation of 1.6 meV, which is four spacings of the lower half of the modes. The modes have Bose–Einstein statistics, and the structure is frozen at every temperature. Anharmonicity, the long free paths of sound waves, any electrons' heat and a film's interfaces are left out.", "known_error": "It usually reads low, and it failed its check on films. For about 55 bulk oxide glasses at room temperature, it gave a median 0.8 of the measured value, and 0.65 to 1.1 for eight in ten. About a quarter of those were measured as diffusivities, which we multiplied by our own heat capacities. For 19 oxide and nitride films the median was 0.8 too, but that range was 0.5 to 1.6, and it predicted the changes between one laboratory's films no better than assuming none. In–Zn and In–Ga–Zn oxides read 0.45 to 0.75, and no oxide of Hf or Zr could be checked. Other temperatures are nearly unchecked, and the cold values can be much lower still, as Si₃N₄'s was at 100 K.", "at_300_k_w_per_m_k": 0.965, "along_x_y_and_z_at_300_k_w_per_m_k": [0.926, 0.917, 1.05], "by_temperature_w_per_m_k": {"100 K": 0.425, "150 K": 0.631, "200 K": 0.778, "250 K": 0.885, "300 K": 0.965, "400 K": 1.07, "500 K": 1.14, "600 K": 1.18}}, "dielectric_response": {"method": "Perturbation theory in r²SCAN+rVV10 by our DFT code, on a shifted 2×2×2 mesh, with the ions' part from the harmonic modes at Γ. One soft mode can dominate that part in a cell.", "known_error": "These weren't themselves checked against measurements. In 356 oxide cells both constants were a median 2% above those of a method in VASP, whose static constant erred by about 25% against measured oxides. That one was 1.6 to 1.8 times too high for five of nine films with much La or Zr, and only 0.4 to 0.6 of the four highest measured constants, those of Nb₂O₅, SrTa₂O₆, LaLuO₃ and a bismuth borate.", "electronic_dielectric_constant": 2.73, "static_dielectric_constant": 6.12, "mean_born_charges_e": {"Al": 2.74, "B": 2.07, "Ba": 2.68, "N": -2.04, "O": -1.74, "Si": 3.2}}, "run_times": ["r²SCAN+rVV10 relaxation, perturbation theory with a field and Allen–Feldman sums in our DFT code (100 atoms): 351 s on 16 vCPUs (AMD EPYC)."]}